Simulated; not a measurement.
{"formula": "SrCeNi2P2", "space_group": "P-3m1", "property": "magnetic ground state among collinear orders", "method": {"name": "r²SCAN", "program": "dft", "known_error": "On compounds of Ce, Yb and the actinides in our tests, it told rightly whether a magnet has a net moment or is an antiferromagnet in 29 of 41, and gave moments to 30 of 43 that have no magnetic order. Its competing phases and elements may have used any of our builds. Put on one zero, their energies agreed within 0.13 meV per atom in nine of ten, but about one magnetic run in fifty ended in another state."}, "notes": ["The moments are spins alone, and a site's is that within a sphere whose radius is about 0.4 of its atom's shortest bond.", "The polarisation is averaged over about 0.1 eV.", "r²SCAN leaves the 4f electron of trivalent Ce at the Fermi level, which can make an insulator a metal. A partly filled 4f shell has several states in r²SCAN, and a calculation can end in one that is up to 0.1 eV per atom above the lowest.", "r²SCAN can give a metal moments that are too large, or that the real one lacks, and can choose the wrong order.", "The moment on Ce is the spin alone, without the orbital moment, which opposes the spin and is usually larger."], "caution": "Some of these results are doubtful; see the notes after them.", "structure": {"cell": {"a": 3.951, "c": 8.327}, "sites": [["Sr", "1a", 0, 0, 0], ["Ce", "1b", 0, 0, 0.5], ["Ni", "2d", "1/3", "2/3", 0.2748], ["P", "2d", "1/3", "2/3", 0.7371]], "relaxed_in": "r²SCAN", "starting_structure": "a calculated one from the Alexandria database"}, "values": {"magnetic_order": "ferromagnetic", "kind_of_order_is_decided_in_this_method": false, "net_moment_μB_per_formula_unit": 0.52, "magnetisation_T": 0.054, "site_moments_μB": {"Ce": 0.51, "Ni": -0.05}, "spin_polarisation_at_fermi_level_percent": 65, "list_of_orders": [{"order": "parallel spins", "energy_meV_per_magnetic_atom": 0}, {"order": "spins opposed in none of the Ce–Ce pairs at 3.95 Å, none at 6.84 Å and all at 8.33 Å", "energy_meV_per_magnetic_atom": 0.9}, {"order": "spins opposed in 2/3 of the Ce–Ce pairs at 3.95 Å, 2/3 at 6.84 Å and none at 8.33 Å", "energy_meV_per_magnetic_atom": 3.1}, {"order": "spins opposed in 2/3 of the Ce–Ce pairs at 3.95 Å, 2/3 at 6.84 Å and all at 8.33 Å", "energy_meV_per_magnetic_atom": 6.4}]}, "ground_state": {"method": "r²SCAN", "program": "dft", "energy_above_hull_meV_per_atom": 9}, "notes_on_the_results": {"notes": ["By their coarse meshes of k-points, the list's energies can be several meV off.", "The magnetic order is undecided, since the lowest states are too close to rank with confidence. One of them has opposed spins and no net moment, and the values are for another.", "This is the lowest state found from six collinear starts. The list's distances and energies, per Ce, are from rougher runs with fewer k-points, on the structure relaxed from parallel spins. With the two compared states relaxed and with the full k-points, the best other state (spins opposed in 2/3 of the pairs at 3.95 Å, 2/3 at 6.84 Å and none at 8.33 Å) lies 0.1 meV per Ce higher. The list leaves out further states, from +7.8 up."]}}